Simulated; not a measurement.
{"formula": "NiTe2", "space_group": "P-3m1", "property": "the elastic constants, and the bulk, shear and Young's moduli, in a hybrid", "method": {"name": "small strains in a hybrid, starting from the crystal as relaxed in PBE0", "program": "dft", "run_in": "PBE0", "in_general": "The crystal is strained slightly along each independent direction, in the hybrid that relaxed it and its own magnetic order. Each cell's atoms are relaxed on a coarse k-mesh, and r²SCAN's change of stress on a fine one corrects for that, except in a magnetic or correlated insulator, or where a strain nearly closes r²SCAN's gap. The moduli are Hill's means at 0 K. The DFT code relaxes the crystal and each strained cell's atoms, and gives the stresses. Our own scripts combine them and fit the constants.", "caveats": ["Those differ slightly, which adds to the error of any difference between the runs, and can by itself fail a check."]}, "caution": "Some of these results are doubtful; see the notes after them.", "values": {"bulk_modulus_in_GPa": null, "shear_modulus_in_GPa": null, "Young's_modulus_in_GPa": null}, "structure": {"cell": {"a": 3.864, "c": 5.338}, "sites": [["Ni", "1a", 0, 0, 0], ["Te", "2d", "1/3", "2/3", 0.2444]], "relaxed_in": "PBE0", "starting_structure": "a measured one from the Crystallography Open Database"}, "notes_on_the_results": {"notes": ["There are no reliable elastic constants in PBE0. A strained cell lies 1.1 meV per atom higher than it would if its stress were linear in the strain, so the stresses give no reliable elastic constants. That can happen where a strain lets an open shell's orbitals or spins settle into another state, or where the crystal is near an instability.", "A linear fit to the stresses all the same gives, in GPa, C₁₁ = 133, C₁₂ = 40.0, C₁₃ = 23.7, C₃₃ = 55.9, C₄₄ = 20.8, C₁₄ = −11.9 (atoms relaxed under strains of about 2%, x along a and y in the plane of a and b). Hill's mean of those gives a bulk modulus of 50.1 GPa and a shear modulus of 29.0 GPa. These numbers may be far off, and don't count as results."]}, "run_times": {"this_calculation": ["r²SCAN relaxation in a fixed cell for the elastic constants, 10 runs (3 atoms, 5,054 k-points, spin-polarised): from 43 s (3 steps) to 7.2 min (5 steps) on 16 vCPUs, summing to 42 min.", "PBE0 relaxation in a fixed cell for the elastic constants, 5 runs (3 atoms, 384 k-points, spin-polarised): from 2.6 min (3 steps) to 7.2 min (5 steps) on 16 vCPUs (AMD EPYC), summing to 28 min.", "r²SCAN single point for the elastic constants, 18 runs (3 atoms, spin-polarised): from 6 s (384 k-points) to 11 s (486 k-points) on 4 vCPUs (AMD EPYC), summing to 2.8 min.", "r²SCAN single point for the elastic constants, 10 runs (3 atoms, 5,054 k-points, spin-polarised): 19 s to 3.9 min each on 16 vCPUs, summing to 16 min.", "PBE0 single point for the elastic constants, 4 runs (3 atoms, 486 k-points, spin-polarised): 5.6 to 19 min each on 16 vCPUs, summing to 42 min.", "Together these used 34 vCPU-hours."]}}